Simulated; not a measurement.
{"formula": "MgGeIrO6", "space_group": "P-31c", "property": "Bader charges", "method": {"name": "r²SCAN, with Bader's analysis of the density", "program": "our DFT code", "known_error": "In our tests on over 100 crystals, our DFT code's and VASP's mean charges of an element differed by 0.01 e in the median, and by about 0.3 e at most, in perchlorates, where our DFT code's match a calculation with all the electrons."}, "notes": ["A Bader charge is not an oxidation state: in a salt it's usually smaller, and in an alloy it also counts how the atoms share the space.", "Our own script averages the atoms' charges, and gives any maximum of the density on a bond between two like atoms of a non-metal or metalloid to those atoms.", "The values leave out spin–orbit coupling.", "The remaining notes are on the crystal's structure and ground state.", "The magnetic orders were compared without spin–orbit coupling, which is strong on Ir, and can change which is lowest.", "r²SCAN can choose the wrong magnetic order, or give one to a crystal that really has none."], "caution": "The crystal's structure or ground state is in some doubt; see the notes after the results.", "values": {"mean_charges_e": {"Mg": 1.78, "Ge": 2.53, "Ir": 2.26, "O": -1.1}, "mean_basin_volumes_Å3": {"Mg": 5.0, "Ge": 6.0, "Ir": 10.6, "O": 12.3}}, "structure": {"cell": {"a": 4.978, "c": 8.902}, "sites": [["Mg", "2b", 0, 0, 0], ["Ge", "2c", "1/3", "2/3", 0.25], ["Ir", "2d", "2/3", "1/3", 0.25], ["O", "12i", 0.0056, 0.3561, 0.1352]], "relaxed_in": "r²SCAN", "starting_structure": "a calculated one from the Alexandria database"}, "ground_state": {"method": "r²SCAN", "program": "our DFT code", "energy_above_hull_meV_per_atom": 70, "magnetic_order": "antiferromagnetic", "kind_of_order_is_decided_in_this_method": false}, "notes_on_the_results": {"notes": ["The remaining notes are on the crystal's structure and ground state.", "The magnetic order is undecided, since the states that were compared may fill their orbitals differently.", "Without a U, the gap in r²SCAN of a compound with moments on an open d shell can be several times too narrow."]}, "run_times": {"this_property": ["Our DFT code, r²SCAN single point with Bader charges (36 atoms, 108 k-points, spin-polarised): 42 s on 16 vCPUs (AMD EPYC)."]}}